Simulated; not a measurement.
{"formula": "BiNiPtO6", "space_group": "P4_2nm", "property": "magnetic ground state among collinear orders", "method": {"name": "r²SCAN+U (U = 2.4 eV on Ni)", "program": "dft", "known_error": "On oxides and halides with a U in our tests, it told rightly whether a magnet has a net moment or is an antiferromagnet in 158 of 184, missed measured ordered moments by 0.3 μB on average, and gave an order to 10 of 11 that really have none. Its competing phases and elements may have used any of our builds. Put on one zero, their energies agreed within 0.13 meV per atom in nine of ten, but about one magnetic run in fifty ended in another state."}, "notes": ["The moments are spins alone, and a site's is that within a sphere whose radius is about 0.4 of its atom's shortest bond.", "A label such as O1 counts that element's sites, in the structure's order.", "The values with spin–orbit coupling rest on a further run, with no atom moved and the spins started along c. All the others leave it out.", "In our tests on oxides of divalent Mn or Ni, the gap in r²SCAN with a U was mostly too narrow, by up to 1.8 eV."], "caution": "Some of these results are doubtful; see the notes after them.", "values": {"magnetic_order": "antiferromagnetic", "kind_of_order_is_decided_in_this_method": true, "net_moment_μB_per_formula_unit": 0.0, "site_moments_μB": {"Ni": [1.69, -1.69], "Pt": [0.28, -0.28], "O1": [0.03, -0.03], "O3": [0.17, -0.17]}, "with_spin_orbit": {"sizes_of_spin_moments_μB": {"Ni": 1.68, "Pt": 0.24, "O": {"from": 0.03, "to": 0.16}}}, "without_it_on_the_same_k_points": {"sizes_of_spin_moments_μB": {"Ni": 1.69, "Pt": 0.28, "O": {"from": 0.02, "to": 0.17}}}, "list_of_orders": [{"order": "the ground state's order (spins opposed in all of the Ni–Ni pairs at 4.68 Å and half at 5.82 Å)", "energy_meV_per_magnetic_atom": -5.7}, {"order": "parallel spins", "energy_meV_per_magnetic_atom": 0}, {"order": "spins opposed in none of the Ni–Ni pairs at 4.68 Å and all at 5.82 Å", "energy_meV_per_magnetic_atom": 11.0}, {"order": "spins opposed in half of the Ni–Ni pairs at 4.68 Å and half at 5.82 Å", "energy_meV_per_magnetic_atom": 11.9}]}, "structure": {"cell": {"a": 4.673, "c": 9.587}, "sites": [["Bi", "2a", 0, 0, 0], ["Ni", "2a", 0, 0, 0.3327], ["Pt", "2a", 0, 0, 0.6681], ["O", "4c", 0.182, 0.182, 0.5031], ["O", "4c", 0.195, 0.195, 0.8241], ["O", "4c", 0.2052, 0.2052, 0.1737]], "relaxed_in": "r²SCAN+U (U = 2.4 eV on Ni)", "starting_structure": "a calculated one from the Alexandria database"}, "ground_state": {"method": "r²SCAN+U", "program": "dft", "energy_above_hull_meV_per_atom": 62}, "notes_on_the_results": {"notes": ["By their coarse meshes of k-points, the list's energies can be several meV off.", "Spins are opposed in all of the Ni–Ni pairs at 4.67 Å and in half at 5.82 Å. The spins form (111) layers 1.6 Å apart, two up and two down.", "This is the lowest state found from 16 collinear starts. The list's distances and energies, per Ni, are from rougher runs with fewer k-points, on the structure relaxed from parallel spins. With the two compared states relaxed and with the full k-points, this state lies 7.5 meV per Ni below parallel spins. The list leaves out further states, from +16.3 up.", "The electrons with a U may settle in several states, and this is the lowest that a search found in this cell.", "The ground state's band edges weren't searched for again with spin–orbit coupling, so its gap with that may be too wide."]}}